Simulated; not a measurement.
{"formula": "MgHfZr", "space_group": "P4/nmm", "property": "optical response and colour of a metal", "method": {"name": "r²SCAN", "program": "dft", "known_error": "In our tests on 21 metals, its reflectance near 633 nm missed the measured one by 4 percentage points in the median, but by 19 to 28 in copper, TiN and AuAl₂, and in an earlier test by 38 in VN."}, "notes": ["The spectrum is that of independent particles, without local fields or spin–orbit coupling. The free electrons' damping isn't calculated, but taken as 0.1 eV. The transitions between bands are smeared by 0.1 eV, and their lifetimes, which would smooth peaks and dips, are left out.", "A reflectance is a flat surface's at normal incidence, and the colour is that of its mirror reflection in daylight. They and ε are means over polarisations. The film is free-standing and has that mean ε, and the sunlight is AM1.5G. The sphere is far smaller than the wavelength, and a value for a range is a mean over photon energy. The dip is the lowest clear local minimum from 390 to 750 nm, and its place is only rough.", "The lowest plasmon is taken as the first energy at which ε₁ rises through zero with an ε₂ under 2, or under 5 if that zero is sharp. The strongest peak of energy loss can lie far higher. Over 8 eV ε₁ often grazes zero, so the plasmon can be many eV wide, and another zero could have counted. Its energy hasn't been tested against measurement."], "structure": {"origin_choice": 2, "cell": {"a": 3.171, "c": 13.486}, "sites": [["Mg", "2c", 0.25, 0.25, 0.0808], ["Hf", "2c", 0.25, 0.25, 0.4184], ["Zr", "2c", 0.25, 0.25, 0.7472]], "relaxed_in": "r²SCAN", "starting_structure": "a calculated one from the Alexandria database"}, "values": {"unscreened_plasma_energy_of_free_electrons_eV": 3.47, "least_unscreened_plasma_energy_over_polarisations_eV": 2.4, "polarisation_of_plasmon_and_onset": "across c", "lowest_plasmon_eV": 15.06, "interband_onset_eV": null, "reflectance_percent": {"450 nm": 54, "550 nm": 61, "633 nm": 63, "650 nm": 63}, "permittivity_at_633_nm": {"ε1": -6.7, "ε2": 26}, "dip_in_reflectance": {"wavelength_nm": 420, "reflectance_percent": 51}, "interband_ε2": {"0.5 eV": 56, "0.75 eV": 49, "1 eV": 49, "1.25 eV": 43, "1.5 eV": 29, "2 eV": 24, "3 eV": 14, "5 eV": 5.5}, "plasmonic_quality_−ε1/ε2_at_633_nm": 0.26, "colour_CIELAB": {"L*": 83, "a*": -1, "b*": 6, "C*": 6}, "sunlight_absorbed_by_an_opaque_piece_percent": 37, "daylight_through_a_10_nm_film_percent": 20, "width_of_hyperbolic_range_eV": 0.0, "absorption_of_a_small_sphere_in_water_um2_per_um3": {"400 to 700 nm": 15, "700 to 1350 nm": 4.1}, "mean_interband_ε2_from_800_to_2500_nm": 44}, "ground_state": {"method": "r²SCAN", "program": "dft", "energy_above_hull_meV_per_atom": 22, "magnetic_order": "none"}, "notes_on_the_results": {"notes": ["The free electrons' plasma energy is 3.47 eV (3.9 across c and 2.4 along c). The plasmon is given for light polarised across c, where the crystal conducts best. That polarisation's ε₁ first rises through zero at 0.65 eV, but with an ε₂ of 53 that is too damped to count as a plasmon. The lowest zero that is sharp, or has little loss, is the plasmon at 15.06 eV.", "For light polarised across c, the ε₂ of the transitions between bands is already over 1 at 0.3 eV, the lowest energy that is looked at, so no onset is given. A clear window, in which it stays under 1 just above the plasmon, is looked for only where the plasmon lies under 5 eV.", "At 633 nm, depending on the polarisation, it reflects 62% across c and 64% along c, a contrast of 3 points by the unrounded values.", "The absorption of a small sphere of it in water has no strong, clear peak between 0.5 and 5 eV, but rises to 97 μm² per μm³ by 5 eV. The sphere's plasmon needs ε₁ near −3.5 and a small ε₂.", "From 0.99 eV to 1.24 eV, ε₁ is negative for one polarisation and positive for another, and that is the widest of several such stretches. But to count as hyperbolic it has to be larger in size than ε₂ in both, and no such range is 0.05 eV wide. Within that stretch it comes nearest at 1.14 eV, where ε is −7.4 + 47i across c and 7.8 + 48i along c."]}, "run_times": {"this_property": ["r²SCAN single point with independent-particle optics (6 atoms, 484 k-points, 242-point k-mesh for the optics, 108 bands, k·p interpolation between the k-points): 59 s on 4 vCPUs (AMD EPYC)."]}}